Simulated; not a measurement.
{"formula": "CsAuO", "space_group": "I4/mmm", "property": "vacancy", "of": {"defect": "Cs vacancy", "charge": 0}, "method": {"name": "r²SCAN+rVV10 supercell, relaxed in a fixed cell", "program": "dft", "known_error": "In 25 pure metals the vacancy's energy was 0.3 eV from the measured one on average and up to 1.1 eV off, and five vacancies other than O's in compounds with a gap were 0.2 to 1.1 eV too low; no alloy or metallic compound was checked, and of magnetic compounds only two oxides, whose O vacancies were 0.3 and 0.9 eV too high."}, "notes": ["It is in a supercell of 60 atoms that repeats every 10.1 Å.", "In the compound the chemical potential of Cs is at most its element's, and wherever it is lower, the vacancy costs less by as much.", "Only the neutral defect was calculated, though in a crystal with a gap a charged one may cost less.", "The values leave out spin–orbit coupling.", "The remaining notes are on the crystal's structure and ground state.", "In our tests on compounds of Rh, Ir, Pd, Pt or Au with oxygen or a halogen, the gap in r²SCAN+rVV10 was typically 30 to 50% narrower than HSE06's, which may itself be too wide."], "caution": "Some of these results are doubtful; see the notes after them.", "structure": {"cell": {"a": 10.092, "c": 6.137}, "sites": [["Cs", "8i", 0.2981, 0, 0], ["Au", "8h", 0.3532, 0.3532, 0], ["O", "8j", 0.2163, 0.5, 0]], "relaxed_in": "r²SCAN+rVV10", "starting_structure": "a calculated one from the Materials Project"}, "values": {"formation_energy_with_its_atom_put_in_its_element_eV": 3.51, "the_same_with_no_atom_moved_eV": 3.73, "element_as": "bcc Cs (space group Im-3m)", "change_of_net_moment_muB": null}, "ground_state": {"method": "r²SCAN+rVV10", "program": "dft", "energy_above_hull_meV_per_atom": 0, "magnetic_order": "none"}, "notes_on_the_results": {"notes": ["Relaxing moves the nearest atoms: 4 O by 0.18 Å outwards on average.", "It has a moment of 0.09 μB. This cell's electrons don't divide between the spins in whole numbers, as a lone defect's would, so its moment is unsure. The crystal's gap in r²SCAN+rVV10 is 1.55 eV, and the vacancy leaves 1.0 holes in the valence band or near it.", "Many real oxides, nitrides and halides trap a hole on one or two anions beside a cation's vacancy, and a functional without exact exchange tends to spread it. So such a vacancy's empty levels may lie much deeper in the gap, and nothing here shows that it is a shallow acceptor.", "A learned potential (PET-OMat) gave DFT its first guess, and found no other low minimum by pushing the atoms around this vacancy.", "The remaining notes are on the crystal's structure and ground state.", "Learned potentials relaxed some other structures of this formula and put them higher, and DFT didn't calculate them, so one may still be lower."]}, "run_times": {"this_property": ["The learned potential PET-OMat, relaxations of a supercell with a vacancy (59 atoms, 1 defect position): 50 s on 16 vCPUs (Intel Xeon).", "r²SCAN+rVV10 relaxation in a fixed cell, 3 runs (9 k-points): from 40 s (60 atoms, 5 steps) to 91 s (59 atoms, spin-polarised, 3 steps) on 16 vCPUs (Intel Xeon), summing to 3.3 min.", "r²SCAN+rVV10 single point, 4 runs (59 atoms, 9 k-points, spin-polarised): 69 to 77 s each on 16 vCPUs (Intel Xeon), summing to 5.0 min.", "r²SCAN+rVV10 single point (12 atoms, 45 k-points): 14 s on 4 vCPUs (Intel Xeon).", "Together these used 2.4 vCPU-hours.", "Its runs, timed or not, include those on the perfect crystal, but not any shared ones behind its element's energy."]}}